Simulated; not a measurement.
{"formula": "CrTiMoO6", "space_group": "P4_2nm", "property": "dielectric response", "method": {"name": "r²SCAN+U (U = 1 eV on Cr, 1.4 eV on Ti and 2.7 eV on Mo) finite displacements for the vibrations and the Born charges, by forces and Berry phases, and HSE06 perturbation theory for the electronic permittivity, at 0 K, in its magnetic order", "program": "dft", "known_error": "In our tests of this method on magnetic insulators in which HSE06 gave a value, most of them with a U, the electronic permittivity was typically 5% from the measured one (12 crystals, whose mean errors reached 10%), and the static one typically 7% (15, many measured at room temperature, whose mean errors reached 21%), but no tested crystal had a moment on a 4d or 5d metal."}, "notes": ["Perturbation theory here doesn't take r²SCAN with spin, so the electronic permittivity is HSE06's, on the same structure.", "The indices and the reflectance, at normal incidence, hold well below the gap and above the vibrations, and the polarisability is by Clausius and Mossotti's relation. A single permittivity is a mean over directions, and the single index and the reflectance follow from the mean electronic permittivity. The principal indices are listed lowest first, and the birefringence is their spread.", "Tensors have x along a and y in the plane of a and b, and a Born tensor is that of the atom at its site's listed position, with a row for each direction of the field. An element's sites are numbered in the structure's order.", "The listed frequencies are harmonic, at Γ and transverse, with each degenerate set given once. Stability away from Γ wasn't calculated.", "The static permittivity is for a cell that keeps its shape, so it leaves out any part from a piezoelectric strain.", "The remaining notes are on the crystal's structure and ground state.", "The gap in r²SCAN+U may be too narrow, but a U on Mo or W can also open a gap in a crystal that is really a metal.", "r²SCAN+U can choose the wrong magnetic order, or give one to a crystal that really has none."], "caution": "Some of these results are doubtful; see the notes after them.", "values": {"static_permittivity": 54.5, "electronic_permittivity": 6.59, "ionic_permittivity": 47.9, "refractive_index": 2.57, "principal_refractive_indices": [2.523, 2.523, 2.652], "birefringence": 0.129, "reflectance_below_the_gap": 0.193, "electronic_polarisability_Å3_per_formula_unit": 14.7, "static_permittivity_tensor": [[59.8, 0, 0], [0, 59.8, 0], [0, 0, 43.9]], "electronic_permittivity_tensor": [[6.36, 0, 0], [0, 6.36, 0], [0, 0, 7.03]], "born_charges_e": [{"site": "Cr", "mean": 3.53, "tensor": [[3.43, -0.33, 0], [-0.33, 3.43, 0], [0, 0, 3.73]]}, {"site": "Ti", "mean": 6.66, "tensor": [[6.43, -0.87, 0], [-0.87, 6.43, 0], [0, 0, 7.14]]}, {"site": "Mo", "mean": 7.38, "tensor": [[7.11, -1.93, 0], [-1.93, 7.11, 0], [0, 0, 7.93]]}, {"site": "O1", "mean": -2.73, "tensor": [[-2.28, -1.05, 0.05], [-1.05, -2.28, 0.05], [0.15, 0.15, -3.62]]}, {"site": "O2", "mean": -2.93, "tensor": [[-2.9, -1.7, -0.5], [-1.7, -2.9, -0.5], [-0.77, -0.77, -2.99]]}, {"site": "O3", "mean": -3.13, "tensor": [[-3.3, -2.16, 0.44], [-2.16, -3.3, 0.44], [0.2, 0.2, -2.79]]}], "infrared_active_frequencies_cm-1": [64, 174, 237, 260, 266, 299, 317, 347, 347, 375, 395, 401, 452, 475, 513, 516, 525, 549, 588, 612, 702, 769], "permittivity_that_each_adds": [13.9, 0.43, 15.9, 10.6, 0.42, 0.43, 0.44, 0.03, 0.1, 0.72, 1.24, 0.35, 0.03, 1.0, 0.35, 0.81, 0.0, 0.81, 0.29, 0.02, 0.01, 0.0], "other_optical_frequencies_cm-1": [153, 179, 226, 265, 307, 322, 370, 388, 430, 468, 531, 602, 675, 713, 800], "highest_polar_longitudinal_frequency_cm-1": 809}, "structure": {"cell": {"a": 4.568, "c": 9.087}, "sites": [["Cr", "2a", 0, 0, 0], ["Ti", "2a", 0, 0, 0.3379], ["Mo", "2a", 0, 0, 0.667], ["O", "4c", 0.1961, 0.1961, 0.4954], ["O", "4c", 0.1963, 0.1963, 0.8331], ["O", "4c", 0.2014, 0.2014, 0.1662]], "relaxed_in": "r²SCAN+U (U = 1 eV on Cr, 1.4 eV on Ti and 2.7 eV on Mo)", "starting_structure": "a calculated one from the Alexandria database"}, "ground_state": {"method": "r²SCAN+U", "program": "dft", "energy_above_hull_meV_per_atom": 10, "magnetic_order": "ferromagnetic"}, "notes_on_the_results": {"notes": ["Of the 47.9 that the ions add to the mean permittivity, 15.9 comes from the vibration at 237 cm⁻¹ (kinetic energy 52% O and 34% Ti), 13.9 from that at 64 cm⁻¹ (49% Ti and 48% Mo) and 10.6 from that at 260 cm⁻¹ (46% O and 42% Ti). The polar vibrations' mean frequency, weighted by what each adds and taken over inverse squares, is 110 cm⁻¹.", "The lowest optical vibration's kinetic energy is 49% Ti and 48% Mo, and the highest one's 99% O.", "Where the gap without exact exchange is narrow or closed, as it is here, HSE06's electronic permittivity can be far off.", "For comparison, the crystal was relaxed again and calculated wholly in PBEsol, with a U of 2.8 eV on Cr and 4.38 eV on Mo. Its volume there is 0.8% smaller. Its gap on the k-mesh is then 0.93 eV. That gives a mean electronic permittivity of 8.70 and a static one of 59.9, with the lowest vibration at 62 cm⁻¹. That relaxation, and any run in PBEsol with phonons or Berry phases, count in this record's times, but not in its values."]}, "run_times": {"this_property": ["r²SCAN+U finite-difference Γ-point phonons with their ground state (18 atoms, 128 k-points, spin-polarised): 3.0 min on 16 vCPUs (AMD EPYC).", "r²SCAN+U single point with Berry-phase polarisation, 22 runs (18 atoms, 256 k-points, spin-polarised): 13 to 86 s each on 16 vCPUs, summing to 13 min.", "HSE06 single point (18 atoms, 75 k-points, spin-polarised): 3.5 min on 16 vCPUs (Intel Xeon).", "HSE06 DFPT permittivity and Born charges with their ground state (18 atoms, 75 k-points, further k-points of its own for the field's response, spin-polarised): 4.0 min on 32 vCPUs (AMD EPYC).", "PBEsol+U single point, 6 runs (18 atoms, spin-polarised): from 10 s (32 k-points, light settings) to 38 s (256 k-points) on 4 vCPUs (AMD EPYC), summing to 2.1 min.", "PBEsol+U search for the lowest filling of the orbitals, 2 runs (18 atoms, 18 k-points, spin-polarised, light settings): 9 to 67 s each on 4 vCPUs (AMD EPYC).", "PBEsol+U relaxation (18 atoms, 100 k-points, spin-polarised, 7 steps): 15 s on 16 vCPUs (AMD EPYC).", "PBEsol+U single point with band energies (18 atoms, 192 k-points, bands at 73 k-points, spin-polarised): 19 s on 16 vCPUs (AMD EPYC).", "PBEsol+U single point with band energies (18 atoms, 192 k-points, bands at 11 k-points, spin-polarised): 36 s on 4 vCPUs (AMD EPYC).", "PBEsol+U DFPT Γ-point phonons, permittivity and Born charges with their ground state (18 atoms, 128 k-points, further k-points of its own for the field's response, spin-polarised): 4.8 min on 16 vCPUs (Intel Xeon).", "Together these used 9.0 vCPU-hours."]}}